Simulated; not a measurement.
{"formula": "La3ZnAlS7", "space_group": "P6_3", "property": "point defect", "of": {"defect": "In on Zn's site"}, "method": {"name": "r²SCAN supercell at one k-point, searched from several starting structures in PBEsol, corrected for its size, and set against HSE06's band edges", "program": "VASP 6.6.1, with our DFT code for the band edges and the permittivity, and pydefect 0.10.1 for the correction"}, "notes": ["Charges from +1 to −3 were calculated, in a supercell of 48 atoms whose images lie 10.3 Å apart. There, at one mean-value k-point, away from Γ, VASP relaxed 17 defect structures with PBEsol, and then, with r²SCAN, the best at each charge that the defect held. A relaxation stops, often at its first step in the second functional, once it is predicted to gain under 4 meV more in the first or 8 meV in the second, and that gain is counted. One that runs out of steps may have up to 50 meV left. The size correction (after Kumagai and Oba) uses a static permittivity of 14.9 to 16.4 by axis.", "The remaining notes are on the crystal's structure and ground state.", "The gap in r²SCAN is typically 20 to 30% too narrow, by our tests."], "caution": "Some of these results are doubtful; see the notes after them.", "values": {"host_band_gap_eV": 3.31, "stable_charges": [1, 0, -1], "further_charges_may_be_stable": true, "transition_levels": [{"charges": "+1/0", "above_valence_band_eV": 2.23, "below_conduction_band_eV": 1.08}, {"charges": "0/-1", "above_valence_band_eV": 2.32, "below_conduction_band_eV": 0.99}], "formation_energy_with_fermi_level_at_valence_band_top_eV": {"+1": -1.12, "0": 1.11, "-1": 3.43}, "formation_energy_with_fermi_level_in_mid_gap_eV": 0.54, "growth_for_these_energies": {"favours_the_defect": "most", "chemical_potentials_from_elements_at_0_K_eV": {"In": 0.0, "Zn": -0.56}, "in_equilibrium_with": ["the phases into which the crystal would decompose, in its place", "solid ZnS from the Materials Project", "solid InS from the Materials Project"]}, "unpaired_electrons": {"+1": 0, "0": 1, "-1": 0}, "capture_of_a_carrier": {"charge_before": 0, "captures": "hole", "zero_phonon_line_eV": 2.23, "relaxation_energy_eV": 0.62, "mean_phonon_energy_meV": 27, "huang_rhys_factor": 23.1, "classical_barrier_to_nonradiative_capture_eV": 1.03, "emission_peak_if_radiative_eV": 1.6, "emission_width_at_300_K_eV": 0.44}}, "structure": {"cell": {"a": 10.277, "c": 6.118}, "sites": [["La", "6c", 0.1377, 0.3752, 0], ["Zn", "2a", 0, 0, 0.0635], ["Al", "2b", "1/3", "2/3", 0.4189], ["S", "2b", "1/3", "2/3", 0.7827], ["S", "6c", 0.0927, 0.2486, 0.5334], ["S", "6c", 0.1037, 0.5831, 0.2723]], "relaxed_in": "r²SCAN", "starting_structure": "a calculated one from the Materials Project"}, "ground_state": {"method": "r²SCAN", "program": "our DFT code", "energy_above_hull_meV_per_atom": 7, "magnetic_order": "none"}, "notes_on_the_results": {"notes": ["Aligned by the mean electrostatic potential, HSE06's valence-band top lies 0.37 eV below r²SCAN's, and its conduction-band bottom 0.20 eV above r²SCAN's, whose gap is 2.73 eV with the supercell's settings. Unless it is said below, a deep level stays put while those edges move, so its depth changes by that edge's shift.", "At a charge of +1, it has 6 S at 2.46 to 2.99 Å and 1 Zn at 2.91 Å, where Zn had 3 S at 2.24 Å and 1 Zn at 3.06 Å, and lies 0.9 Å off the site, and one Zn atom has moved 0.7 Å away from the defect's site. At a charge of 0, with one unpaired electron and 40% of the atoms' spin on one In, it has 3 S at 2.48 Å and 1 Zn at 2.68 Å, where Zn had 3 S at 2.24 Å, and lies 0.6 Å off the site. At a charge of −1, it has 2 Zn at 2.50 to 3.54 Å, 3 S at 2.54 Å and 3 La at 3.53 Å, where Zn had 3 S at 2.24 Å, 1 Zn at 3.06 Å and 3 La at 3.40 Å, and lies 0.6 Å off the site. At a charge of −3, it has 2 Zn at 2.54 Å, 3 S at 2.64 to 2.85 Å and 3 La at 3.27 to 3.48 Å, where Zn had 3 S at 2.24 Å and 3 La at 3.40 Å.", "These energies put the crystal 7 meV per atom above its competing phases of other formulas, which is within the functional's error, so it is taken as level with them, which narrows the chemical potentials' range or fixes them.", "At a charge of 0 the defect can capture a hole from the valence-band top, which frees 2.23 eV. The atoms then move, by 5.8 amu^½ Å in mass-weighted distance, and give 0.62 eV to phonons, so the emission peaks at 1.60 eV. Of that relaxation, 0.19 eV is the correction for the cell's size, mostly for the ions' polarisation beyond it. The motion and its forces are only those within the cell. By the forces that set off that motion, the phonons' mean energy is 27 meV, and so the Huang–Rhys factor is 23. That makes the band 0.31 eV wide at half its height in the cold, and 0.44 eV at 300 K. The two states' parabolas cross 1.0 eV up, which is the classical barrier to capture without light. Any error in HSE06's gap passes into these energies. Stiff modes rule the phonons' mean energy, so the Huang–Rhys factor is a lower bound. In our tests in GaN, this method's emission peaks were 0.15 to 0.9 eV too low.", "Much of the conduction-band bottom lies on La, whose 4f levels r²SCAN misplaces, so the defect's levels are less sure than usual.", "At a charge of −3, but for the move of the conduction-band bottom to HSE06's, electrons are bound hardly more deeply than in the perfect crystal, if at all, and may lie on the host. So that charge isn't counted. Whether a charge more negative than −1 is stable isn't known, since that turns on an energy that this method can't give.", "These numbers aren't settled, and are only for information. With the Fermi level at the valence-band top, the formation energy came out at 6.70 eV at a charge of −2 and 9.51 eV at −3. Counted from the valence-band top, the runs put the level (−1/−3) at 3.04 eV.", "With the Fermi level less than 1.12 eV above the valence-band top its energy is below zero, so it would form until it had pushed the Fermi level back.", "The charge 0 is stable by only 0.05 eV, which is within this method's error, so it may not be stable at all. Only the nearest neighbours are listed, so longer bonds may be left out. HSE06 often makes so wide a gap too narrow, by a few tenths of an eV or, in the widest, by over 2 eV, so levels may lie further from one edge or both than is given, and one just inside the true gap may be missed. The edges' error also passes into the formation energies of charged states, and of those with a shallow or localised carrier.", "The remaining notes are on the crystal's structure and ground state.", "The crystal's relaxation moved far from the starting structure."], "on_the_method": {"known_error": "Twenty donors' levels were 0.15 eV from measured ones on average, but the seven deeper than 0.1 eV were 0.4 off and the worst 1.4; formation energies were 0.5 eV off for Schottky and Frenkel pairs, nearly all in halides, and a like calculation of neutral oxygen vacancies was 0.8 eV off."}}, "run_times": {"this_property": ["Our DFT code, r²SCAN single point (24 atoms, 36 k-points): 20 s on 4 vCPUs (AMD EPYC).", "Our DFT code, HSE06 single point with band energies (24 atoms, 36 k-points, bands at 4 k-points): 4.5 min on 32 vCPUs (AMD EPYC).", "Our DFT code, r²SCAN single point with band energies (24 atoms, 45 k-points, bands at 4 k-points): 27 s on 4 vCPUs (AMD EPYC).", "Our DFT code, r²SCAN DFPT Γ-point phonons, permittivity and Born charges with their ground state (24 atoms, 45 k-points, further k-points of its own for the field's response): 2.3 min on 16 vCPUs (AMD EPYC).", "pydefect, finite-size charge corrections, 20 runs: 2 to 3 s each on 4 vCPUs (AMD EPYC), summing to 56 s.", "Its runs, timed or not, include those on the perfect crystal, and any on an element, but not those behind its hull of competing phases."]}}